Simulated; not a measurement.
{"formula": "ZrSiTe", "space_group": "P4/nmm", "property": "electron–phonon coupling and superconductivity", "method": {"name": "Harmonic phonons and their coupling to the electrons by linear response in r²SCAN, without spin–orbit coupling, and then the isotropic Eliashberg equations, with an assumed μ* of 0.13, the conventional value (arXiv:cond-mat/9604124), which we take at the phonons' root mean square energy", "program": "dft", "known_error": "In our tests on 39 superconductors it gave 0.3 to 5.5 times the measured transition temperature, and typically 1.3 times, on 20 its λ was typically 1.5 times the value inferred from experiment, and a few metals that hardly superconduct, or don't, got transitions of up to 12 K."}, "notes": ["The mesh of phonons stands for a supercell 11 Å wide. The electrons' smearing of 0.4 eV, with which the phonons were calculated, can hide a weak charge-density wave. For the sums over the Fermi surface, the phonons and their coupling were interpolated onto a much denser mesh.", "A transition temperature of zero means that none was found down to 0.1 K."], "caution": "Some of these results are doubtful; see the notes after them.", "structure": {"origin_choice": 2, "cell": {"a": 3.683, "c": 9.877}, "sites": [["Zr", "2c", 0.25, 0.25, 0.2156], ["Si", "2a", 0.75, 0.25, 0], ["Te", "2c", 0.25, 0.25, 0.6485]], "relaxed_in": "r²SCAN+rVV10", "starting_structure": "a measured one from the Crystallography Open Database"}, "values": {"electron_phonon_coupling_lambda": 0.2, "lambda_by_the_element_that_moves": {"Zr": 0.06, "Si": 0.1, "Te": 0.05}, "three_lowest_branches_share_of_lambda_percent": 16, "most_strongly_coupled_share_of_the_zone_that_gives_half_of_lambda_percent": 36, "superconducting_temperature_K": 0.0, "superconducting_temperature_at_other_mu_star_K": {"0.10": 0, "0.16": 0}, "superconducting_temperature_anisotropic_K": 0.0, "sommerfeld_coefficient_with_phonon_enhancement_mJ_per_K2_per_mol_of_formula_units": 1.9, "states_of_both_spins_at_fermi_level_per_eV_per_atom": 0.22, "plasma_energy_eV": 3.5, "root_mean_square_fermi_speed_1e6_m_per_s": 0.7, "coupling_weighted_logarithmic_mean_phonon_energy_meV": 22, "coupling_weighted_root_mean_square_phonon_energy_meV": 28, "lambda_times_mean_square_phonon_energy_meV2": 160, "phonon_energy_below_which_half_of_lambda_lies_meV": 27, "highest_phonon_energy_meV": 42}, "ground_state": {"method": "r²SCAN+rVV10", "program": "dft", "energy_above_hull_meV_per_atom": 0, "magnetic_order": "none"}, "notes_on_the_results": {"notes": ["The values aren't for the structure given, but for the one to which it relaxes again in r²SCAN without dispersion forces, where its volume is 4.2% larger, its cell's proportions change by 4% and its atoms move by up to 0.11 Å.", "With an eighth of the points on the mesh for the Fermi surface, λ comes out 2% lower. The full mesh's density of states is within 3% of the converged one. The phonons' own mesh wasn't refined. At q = (0.5, 0, 0), q = (0.5, 0, 0.5), q = (0.5, 0.5, 0) and q = (0.5, 0.5, 0.5) in the reciprocal axes of the cell that is given, where a distortion would double the primitive cell, the phonons are merely interpolated, so an instability there could be missed."]}, "run_times": {"this_property": ["r²SCAN single point (6 atoms, 72 k-points): 5 s on 4 vCPUs (Intel Xeon Platinum 8488C).", "r²SCAN relaxation, 2 runs (6 atoms): 18 s (294 k-points, 7 steps) and 29 s (726 k-points, 6 steps) on 4 vCPUs (Intel Xeon).", "r²SCAN DFPT electron–phonon coupling with its ground state, Boltzmann resistivity and Eliashberg equations (6 atoms, 486 k-points, 18-point q-mesh, 9,216-point fine k- and q-mesh): 9.8 min on 60 vCPUs (Intel Xeon).", "Together these used 9.8 vCPU-hours."]}}